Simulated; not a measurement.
{"formula": "VO", "space_group": "Pmmn", "property": "sound speeds, the Debye temperature, and rough estimates of the thermal conductivity", "method": {"name": "Christoffel's equation for sound, starting from the crystal as relaxed in SCAN", "program": "VASP 6.6.1", "run_in": "SCAN", "by_quantity": ["Debye temperature, longitudinal speed of sound, transverse speed of sound: SCAN, from the elastic constants"], "in_general": "The elastic constants, from strained cells in the ground state's own method, give the speeds and the Debye temperature. Cahill's model gives the conductivity of a glass, and Slack's formula a rough one for the crystal, with no scattering calculated and the anharmonicity guessed from Poisson's ratio. In our test on 51 measured crystals, with r²SCAN's elastic constants, Slack's was typically off by a factor of 2.6, either way. The ground state's own program gives the stresses. Our own scripts fit the elastic constants to them, and apply the published formulas.", "caveats": ["Real VO has many of both its V and its O sites empty. This is the ideal structure, with none empty."]}, "structure": {"origin_choice": 2, "cell": {"a": 3.148, "b": 4.249, "c": 2.911}, "sites": [["V", "2a", 0.25, 0.25, 0.2062], ["O", "2b", 0.25, 0.75, 0.2889]], "relaxed_in": "SCAN", "starting_structure": "a calculated one from the Materials Project"}, "values": {"longitudinal_sound_speed_of_a_polycrystal_in_km/s": 7.51, "shear_sound_speed_of_a_polycrystal_in_km/s": 4.11, "Debye_mean_of_the_sound_speeds_in_km/s": 4.37, "highest_sound_speed_in_any_direction_in_km/s": 9.25, "lowest_sound_speed_in_any_direction_in_km/s": 2.75, "acoustic_impedance_of_a_polycrystal_in_MRayl": 42.9, "Debye_temperature_from_the_elastic_constants_in_K": 609, "least_lattice_thermal_conductivity_at_300_K_by_Cahill's_model_in_W/(m_K)": 1.46, "lattice_thermal_conductivity_at_300_K_by_Slack's_formula_in_W/(m_K)": 23.5}, "notes_on_the_results": {"notes": ["Sound, from the elastic constants by VASP's SCAN: in a polycrystal 7.51 km/s lengthwise and 4.11 in shear, from a bulk modulus of 193 GPa, a shear modulus of 96.6 GPa and a density of 5.71 g/cm³. Its acoustic impedance is 42.9 MRayl.", "The three waves' speeds in km/s are 8.41, 6.04 and 3.09 along a; 8.77, 3.09 and 2.75 along b; 7.20, 6.04 and 2.75 along c. Over all directions they range from 2.75 to 9.25.", "Debye temperature: 609 K, from a mean speed of 4.37 km/s, which is over the single crystal's directions and weights the slowest waves most.", "Cahill's model gives 1.46 W/(m K) at 300 K for the conductivity that its lattice would have as a glass, which is roughly the least that it could have.", "Slack's formula gives 23 W/(m K) at 300 K, for 4 atoms in the primitive cell and a Grüneisen parameter of 1.69, which is only guessed from Poisson's ratio, 0.29. No scattering of phonons was calculated."]}, "run_times": {"this_calculation": ["The learned potential PET-OMat, finite-difference Hessian to precondition DFT's relaxation, 7 runs (8 atoms): 9 to 11 s each on 4 vCPUs (AMD EPYC), summing to 71 s.", "VASP, SCAN relaxation in a fixed cell for the elastic constants, 7 runs (8 atoms, 240 k-points, spin-polarised): from 5.6 min (2 steps) to 20 min (4 steps) on 16 vCPUs, summing to 82 min.", "Together these used 22 vCPU-hours."]}}